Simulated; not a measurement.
{"formula": "HfNiAs", "space_group": "Pnma", "property": "optical response and colour of a metal", "method": {"name": "r²SCAN", "program": "dft", "known_error": "In our tests on 21 metals, its reflectance near 633 nm missed the measured one by 4 percentage points in the median, but by 19 to 28 in copper, TiN and AuAl₂, and in an earlier test by 38 in VN."}, "notes": ["The spectrum is that of independent particles, without local fields or spin–orbit coupling. The free electrons' damping isn't calculated, but taken as 0.1 eV. The transitions between bands are smeared by 0.1 eV, and their lifetimes, which would smooth peaks and dips, are left out.", "A reflectance is a flat surface's at normal incidence, and the colour is that of its mirror reflection in daylight. They and ε are means over polarisations. The film is free-standing and has that mean ε, and the sunlight is AM1.5G. The sphere is far smaller than the wavelength, and a value for a range is a mean over photon energy.", "The lowest plasmon is taken as the first energy at which ε₁ rises through zero with an ε₂ under 2, or under 5 if that zero is sharp. The strongest peak of energy loss can lie far higher. Over 8 eV ε₁ often grazes zero, so the plasmon can be many eV wide, and another zero could have counted. Its energy hasn't been tested against measurement."], "values": {"unscreened_plasma_energy_of_free_electrons_eV": 2.87, "least_unscreened_plasma_energy_over_polarisations_eV": 2.5, "polarisation_of_plasmon_and_onset": "along a", "lowest_plasmon_eV": 20.28, "interband_onset_eV": null, "reflectance_percent": {"450 nm": 45, "550 nm": 47, "633 nm": 49, "650 nm": 50}, "permittivity_at_633_nm": {"ε1": 6.4, "ε2": 20}, "interband_ε2": {"0.5 eV": 40, "0.75 eV": 35, "1 eV": 26, "1.25 eV": 19, "1.5 eV": 18, "2 eV": 20, "3 eV": 14, "5 eV": 10}, "colour_CIELAB": {"L*": 75, "a*": 1, "b*": 3, "C*": 3}, "sunlight_absorbed_by_an_opaque_piece_percent": 49, "daylight_through_a_10_nm_film_percent": 25, "width_of_hyperbolic_range_eV": 0.0, "absorption_of_a_small_sphere_in_water_um2_per_um3": {"400 to 700 nm": 13, "700 to 1350 nm": 5.1}, "mean_interband_ε2_from_800_to_2500_nm": 27}, "structure": {"cell": {"a": 6.418, "b": 3.838, "c": 7.278}, "sites": [["Hf", "4c", 0.0139, 0.25, 0.1855], ["Ni", "4c", 0.1656, 0.25, 0.5752], ["As", "4c", 0.2828, 0.25, 0.8928]], "relaxed_in": "r²SCAN", "starting_structure": "a calculated one from the Materials Project"}, "ground_state": {"method": "r²SCAN", "program": "dft", "energy_above_hull_meV_per_atom": 23, "magnetic_order": "none"}, "notes_on_the_results": {"notes": ["The free electrons' plasma energy is 2.87 eV (3.4 along a, 2.5 along b and 2.6 along c). The plasmon is given for light polarised along a, where the crystal conducts best. That polarisation's ε₁ first rises through zero at 0.63 eV, but with an ε₂ of 42 that is too damped to count as a plasmon. The lowest zero that is sharp, or has little loss, is the plasmon at 20.28 eV.", "Up to 8 eV, the mean ε₂ of the transitions between bands has a local peak of 12 at 6.4 eV. For light polarised along a, the ε₂ of the transitions between bands is already over 1 at 0.3 eV, the lowest energy that is looked at, so no onset is given. A clear window, in which it stays under 1 just above the plasmon, is looked for only where the plasmon lies under 5 eV.", "At 633 nm, depending on the polarisation, it reflects 45% along a, 49% along b and 54% along c, a contrast of 8 points by the unrounded values.", "The absorption of a small sphere of it in water has no strong, clear peak between 0.5 and 5 eV, but rises to 39 μm² per μm³ by 5 eV. The sphere's plasmon needs ε₁ near −3.5 and a small ε₂.", "From 1.07 eV to 1.21 eV, ε₁ is negative for one polarisation and positive for another, and that is the widest of several such stretches. But to count as hyperbolic it has to be larger in size than ε₂ in both, and no such range is 0.05 eV wide. Within that stretch it comes nearest at 1.12 eV, where ε is −0.90 + 29i along a, 8.0 + 24i along b and 5.5 + 18i along c.", "The remaining notes are on the crystal's structure and ground state.", "The crystal lies 23 meV per atom above another structure of this formula, one from Alexandria in space group P6_3/mmc."]}, "run_times": {"this_property": ["r²SCAN single point with independent-particle optics (12 atoms, 320 k-points, 160-point k-mesh for the optics, 215 bands, k·p interpolation between the k-points): 3.1 min on 4 vCPUs (AMD EPYC)."]}}